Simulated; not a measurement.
{"formula": "NbNi9Sb2", "space_group": "P4/mmm", "property": "relaxed structure and formation energy", "method": {"name": "r²SCAN", "program": "dft", "known_error": "On magnetic metals in our tests, it missed measured formation enthalpies by 0.08 eV per atom and volumes by 2% on average. Its competing phases and elements may have used any of our builds. Put on one zero, their energies agreed within 0.13 meV per atom in nine of ten, but about one magnetic run in fifty ended in another state."}, "notes": ["A learned potential took the relaxation's first steps, and DFT finished it. No distortion of lower symmetry was looked for, except any that an order of spins or orbitals brings, so the crystal may be unstable against one.", "The values with spin–orbit coupling rest on a further run, with no atom moved and the spins started along c. All the others leave it out.", "The hull is built from a list of measured and predicted phases of these elements, in the same method. Most of those were relaxed by a learned potential and then loosely by DFT, which in a few left the potential's cell as it was.", "In our tests the cohesive energies of 22 transition metals missed by 0.4 eV per atom on average, and a compound carries its elements' errors in proportion.", "The states at the Fermi level are averaged over about 0.1 eV.", "A label such as Ni1 counts that element's sites, in the structure's order.", "The formation energy is relative to bcc Nb, ferromagnetic fcc Ni and rhombohedral Sb.", "Our list of phases has no other structure of this formula, so none was compared."], "caution": "Some of these results are doubtful; see the notes after them.", "structure": {"cell": {"a": 3.673, "c": 11.067}, "sites": [["Nb", "1a", 0, 0, 0], ["Ni", "1c", 0.5, 0.5, 0], ["Ni", "2e", 0, 0.5, 0.5], ["Ni", "2h", 0.5, 0.5, 0.3295], ["Ni", "4i", 0, 0.5, 0.1596], ["Sb", "2g", 0, 0, 0.3328]], "relaxed_in": "r²SCAN", "before_relaxation": {"source": "a calculated one from the Alexandria database", "space_group": "P4/mmm", "cell": {"a": 3.718, "c": 11.159}, "sites": [["Nb", "1a", 0, 0, 0], ["Ni", "1c", 0.5, 0.5, 0], ["Ni", "2e", 0, 0.5, 0.5], ["Ni", "2h", 0.5, 0.5, 0.3298], ["Ni", "4i", 0, 0.5, 0.1602], ["Sb", "2g", 0, 0, 0.3338]]}}, "values": {"formation_energy_eV_per_atom": -0.143, "energy_above_hull_meV_per_atom": 35, "cohesive_energy_eV_per_atom": 4.59, "band_gap_eV": 0.0, "states_at_fermi_level_per_eV_per_atom": 0.47, "unenhanced_sommerfeld_coefficient_mJ_per_K2_per_mol_of_atoms": 1.12, "density_g_per_cm3": 9.61, "volume_Å3_per_atom": 12.45, "magnetic_order": "antiferromagnetic", "kind_of_order_is_decided_in_this_method": false, "net_moment_μB_per_formula_unit": 0.0, "formation_energy_with_spin_orbit_eV_per_atom": -0.141, "band_gap_with_spin_orbit_eV": 0.0, "states_at_fermi_level_with_spin_orbit_per_eV_per_atom": 0.48, "dimensions_of_bonding": 3, "is_polar": false, "nearest_neighbours_Å": {"Nb–Ni": 2.55, "Ni–Ni": 2.55, "Ni–Sb": 2.6}, "neighbours": {"Nb": "12 Ni (8 at 2.55 and 4 at 2.60 Å) [cuboctahedron]", "Ni1": "8 Ni at 2.55 Å and 4 Nb at 2.60 Å [cuboctahedron]", "Ni2": "8 Ni (4 at 2.60 and 4 at 2.63 Å) and 4 Sb at 2.61 Å [cuboctahedron]", "Ni3": "4 Sb at 2.60 Å and 8 Ni at 2.63 Å [cuboctahedron]", "Ni4": "2 Nb at 2.55 Å, 8 Ni (2 at 2.55, 4 at 2.60 and 2 at 2.63 Å) and 2 Sb at 2.65 Å [cuboctahedron]", "Sb": "12 Ni (4 at 2.60, 4 at 2.61 and 4 at 2.65 Å) [cuboctahedron]"}, "shortest_distances_of_other_pairs_Å": {"Nb–Nb": 3.67, "Sb–Sb": 3.67, "Nb–Sb": 3.68}, "lowest_mixture_of_other_formulas": [{"formula": "NbNi3", "space_group": "Pmmn", "share_of_atoms": 0.333, "formation_energy_eV_per_atom": -0.281, "structure_is_from": "the Materials Project"}, {"formula": "NiSb", "space_group": "P6_3/mmc", "share_of_atoms": 0.333, "formation_energy_eV_per_atom": -0.255, "structure_is_from": "the Materials Project"}, {"formula": "Ni", "share_of_atoms": 0.333}], "energy_above_that_mixture_meV_per_atom": 35}, "notes_on_the_results": {"notes": ["The relaxed crystal is itself among the listed phases, one from Alexandria.", "The magnetic order is undecided, since the lowest states are too close to rank with confidence. DFT often gives a metal weak moments that the real one lacks, so this one's may not be real."]}, "run_times": {"relaxation_and_ground_state": ["The learned potential PET-OMat, first guess at the structure, which DFT may not use (12 atoms): 9 s on 4 vCPUs (AMD EPYC).", "r²SCAN single point, 6 runs (12 atoms): from 8 s (200 k-points, light settings) to 34 s (200 k-points, spin-polarised, light settings) on 4 vCPUs (AMD EPYC), summing to 1.9 min.", "r²SCAN single point, 5 runs (spin-polarised): from 17 s (24 atoms, 100 k-points, light settings) to 65 s (24 atoms, 392 k-points) on 16 vCPUs, summing to 2.7 min.", "r²SCAN relaxation (12 atoms, 256 k-points, spin-polarised, 5 steps): 19 s on 16 vCPUs (AMD EPYC).", "r²SCAN single point (12 atoms, 200 k-points, spin-polarised, light settings): 7.1 min on 4 vCPUs (AMD EPYC).", "r²SCAN single point, 5 runs (24 atoms, 100 k-points, spin-polarised, light settings): 61 to 90 s each on 16 vCPUs (AMD EPYC), summing to 6.6 min.", "r²SCAN single point with band energies (24 atoms, 392 k-points, bands at 96 k-points, spin-polarised): 72 s on 16 vCPUs (AMD EPYC).", "r²SCAN single point with density of states (24 atoms, 98 k-points, 784-point k-mesh for the density of states, spin-polarised): 57 s on 16 vCPUs (AMD EPYC).", "r²SCAN+SOC single point with density of states (24 atoms, 98 k-points, 784-point k-mesh for the density of states): 3.2 min on 16 vCPUs (AMD EPYC).", "Together these used 4.6 vCPU-hours."]}}